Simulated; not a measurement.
{"formula": "RuPtAl2", "space_group": "P4/mmm", "property": "relaxed structure and formation energy", "method": {"name": "r²SCAN", "program": "our DFT code", "known_error": "On alloys and other crystals with few anions or none in our tests, it missed measured formation enthalpies by 0.05 eV per atom and volumes by 1.5% on average. Its competing phases and elements may have used any of our builds. Put on one zero, their energies agreed within 0.13 meV per atom in nine of ten, but about one magnetic run in fifty ended in another state."}, "notes": ["A learned potential took the relaxation's first steps, and DFT finished it. No distortion of lower symmetry was looked for, except any that an order of spins or orbitals brings, so the crystal may be unstable against one.", "The values with spin–orbit coupling rest on a further run, with no atom moved. All the others leave it out. In our tests on six compounds, our DFT code and VASP differed by 0.01 eV per atom on average in the coupling's effect on the formation energy.", "The hull is built from a list of measured and predicted phases of these elements, in the same method. Most of those were relaxed by a learned potential and then loosely by DFT, which in a few left the potential's cell as it was.", "In our tests the cohesive energies of 22 transition metals missed by 0.4 eV per atom on average, and a compound carries its elements' errors in proportion.", "The states at the Fermi level are averaged over about 0.1 eV.", "The formation energy is relative to hcp Ru, fcc Pt and fcc Al."], "values": {"formation_energy_eV_per_atom": -0.981, "energy_above_hull_meV_per_atom": 29, "cohesive_energy_eV_per_atom": 5.77, "band_gap_eV": 0.0, "states_at_fermi_level_per_eV_per_atom": 0.2, "unenhanced_sommerfeld_coefficient_mJ_per_K2_per_mol_of_atoms": 0.46, "density_g_per_cm3": 10.63, "volume_Å3_per_atom": 13.68, "magnetic_order": "none", "formation_energy_with_spin_orbit_eV_per_atom": -0.963, "band_gap_with_spin_orbit_eV": 0.0, "states_at_fermi_level_with_spin_orbit_per_eV_per_atom": 0.2, "dimensions_of_bonding": 3, "is_polar": false, "nearest_neighbours_Å": {"Ru–Al": 2.56, "Pt–Al": 2.66}, "neighbours": {"Ru": "8 Al at 2.56 Å, 2 Pt at 2.95 Å and 4 Ru at 3.05 Å", "Pt": "8 Al at 2.66 Å, 2 Ru at 2.95 Å and 4 Pt at 3.05 Å", "Al": "4 Ru at 2.56 Å, 4 Pt at 2.66 Å and 6 Al (1 at 2.76, 4 at 3.05 and 1 at 3.13 Å)"}, "lowest_mixture_of_other_formulas": [{"formula": "Ru2PtAl3", "space_group": "Cmmm", "share_of_atoms": 0.75, "formation_energy_eV_per_atom": -0.948, "structure_is_by_analogy": true}, {"formula": "PtAl", "space_group": "P2_13", "share_of_atoms": 0.25, "formation_energy_eV_per_atom": -1.11, "structure_is_from": "the Materials Project"}], "energy_above_that_mixture_meV_per_atom": 8}, "structure": {"cell": {"a": 3.046, "c": 5.897}, "sites": [["Ru", "1a", 0, 0, 0], ["Pt", "1b", 0, 0, 0.5], ["Al", "2h", 0.5, 0.5, 0.2343]], "relaxed_in": "r²SCAN", "before_relaxation": {"source": "a calculated one from the Open Quantum Materials Database", "space_group": "P4/mmm", "cell": {"a": 3.073, "c": 5.937}, "sites": [["Ru", "1a", 0, 0, 0], ["Pt", "1b", 0, 0, 0.5], ["Al", "2h", 0.5, 0.5, 0.2344]]}}, "notes_on_the_results": {"notes": ["The crystal lies 29 meV per atom above another structure of this formula, one from OQMD in space group P4/mmm too but with its atoms arranged differently. That structure has a formation energy of −1.010 eV per atom and 13.6 Å³ per atom, and is listed with 4 atoms in its primitive cell. On its own mesh of k-points, that structure's gap is zero in r²SCAN.", "No lower state came from starting with parallel spins.", "Its electrons could fill whole bands, but these overlap the next by at least 1.96 eV."]}, "run_times": {"relaxation_and_ground_state": ["The learned potential PET-MAD, first guess at the structure, which DFT may not use (4 atoms): 12 s on 4 vCPUs (AMD EPYC).", "Our DFT code, r²SCAN single point, 4 runs (4 atoms): from 7 s (576 k-points, light settings) to 12 s (576 k-points, spin-polarised, light settings) on 4 vCPUs (Intel Xeon), summing to 36 s.", "Our DFT code, r²SCAN relaxation (4 atoms, 648 k-points, 5 steps): 10 s on 4 vCPUs (Intel Xeon).", "Our DFT code, r²SCAN relaxation (4 atoms, 3,872 k-points, 3 steps): 7 s on 16 vCPUs (Intel Xeon).", "Our DFT code, r²SCAN single point with band energies (4 atoms, 810 k-points, bands at 342 k-points): 10 s on 4 vCPUs (Intel Xeon).", "Our DFT code, r²SCAN single point with density of states (4 atoms, 2,744 k-points): 15 s on 4 vCPUs (Intel Xeon).", "Our DFT code, r²SCAN+SOC single point with density of states (4 atoms, 2,744 k-points): 14 s on 16 vCPUs (Intel Xeon).", "Together these used 11 vCPU-minutes."]}}